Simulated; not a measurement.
{"formula": "CaCr2P2", "space_group": "I4/mmm", "property": "altermagnetism and spin splitting", "method": {"name": "r²SCAN", "program": "dft", "known_error": "Its classing of a given order agreed with a second analysis for all 137 antiferromagnets in our tests, so it is as sure as the calculated order and structure."}, "notes": ["In the calculated order, spins are opposed in all of the Cr–Cr pairs at 2.76 Å and in none at 3.90 Å. The real crystal's pattern can be another.", "The remaining notes are on the crystal's structure and ground state.", "r²SCAN can give a metal moments that are too large, or that the real one lacks, and can choose the wrong order.", "r²SCAN's large moments on Cr made several metals' volumes over 5% too large in our tests."], "structure": {"cell": {"a": 3.897, "c": 11.399}, "sites": [["Ca", "2a", 0, 0, 0], ["Cr", "4d", 0, 0.5, 0.25], ["P", "4e", 0, 0, 0.3692]], "relaxed_in": "r²SCAN", "starting_structure": "a calculated one, made by putting other elements into a structure from the Materials Project or the Crystallography Open Database and relaxing it with the learned potential PET-OMat"}, "values": {"is_altermagnet": false, "largest_spin_moment_within_a_sphere_μB": 2.65}, "ground_state": {"method": "r²SCAN", "program": "dft", "energy_above_hull_meV_per_atom": 0, "magnetic_order": "antiferromagnetic"}, "notes_on_the_results": {"notes": ["It isn't an altermagnet, since a translation takes one spin's atoms to the other's, which makes the two spins' bands the same at every k-point. None of the orders that were searched is one."]}}